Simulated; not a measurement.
{"formula": "Sr3Cu3Zn8", "space_group": "Immm", "property": "relaxed structure and formation energy", "method": {"name": "r²SCAN", "program": "dft", "known_error": "On alloys and other crystals with few anions or none in our tests, it missed measured formation enthalpies by 0.05 eV per atom and volumes by 1.5% on average. Its competing phases and elements may have used any of our builds. Put on one zero, their energies agreed within 0.13 meV per atom in nine of ten, but about one magnetic run in fifty ended in another state."}, "notes": ["The hull is built from a list of measured and predicted phases of these elements, in the same method. Most of those were relaxed by a learned potential and then loosely by DFT, which in a few left the potential's cell as it was.", "In our tests the cohesive energies of 22 transition metals missed by 0.4 eV per atom on average, and a compound carries its elements' errors in proportion.", "The states at the Fermi level are averaged over about 0.1 eV.", "A label such as Sr1 counts that element's sites, in the structure's order.", "The formation energy is relative to fcc Sr (ferromagnetic in r²SCAN, unlike the real metal; the moments lower that metal by about 8 meV per Sr atom), fcc Cu and hcp Zn.", "Our list of phases has no other structure of this formula, so none was compared."], "values": {"formation_energy_eV_per_atom": -0.173, "energy_above_hull_meV_per_atom": 51, "cohesive_energy_eV_per_atom": 2.23, "band_gap_eV": 0.0, "states_at_fermi_level_per_eV_per_atom": 0.41, "unenhanced_sommerfeld_coefficient_mJ_per_K2_per_mol_of_atoms": 0.97, "density_g_per_cm3": 5.81, "volume_Å3_per_atom": 19.94, "magnetic_order": "none", "dimensions_of_bonding": 3, "is_polar": false, "nearest_neighbours_Å": {"Cu–Zn": 2.46, "Sr–Cu": 3.12, "Sr–Zn": 3.25}, "neighbours": {"Sr1": "12 Zn (4 at 3.27 and 8 at 3.74 Å), 4 Cu at 3.44 Å and 2 Sr at 3.93 Å", "Sr2": "4 Cu (2 at 3.12 and 2 at 3.41 Å), 10 Zn (4 at 3.25, 2 at 3.27 and 4 at 3.32 Å) and 1 Sr at 3.93 Å", "Cu1": "4 Zn at 2.57 Å and 4 Sr at 3.12 Å", "Cu2": "6 Zn (2 at 2.46 and 4 at 2.53 Å), 2 Cu at 3.34 Å and 4 Sr (2 at 3.41 and 2 at 3.44 Å)", "Zn1": "3 Cu (2 at 2.53 and 1 at 2.57 Å), 4 Zn (2 at 2.57 and 2 at 2.63 Å) and 3 Sr (2 at 3.25 and 1 at 3.27 Å)", "Zn2": "1 Cu at 2.46 Å, 5 Zn (1 at 2.57, 2 at 2.63 and 2 at 2.93 Å) and 5 Sr (1 at 3.27, 2 at 3.32 and 2 at 3.74 Å)"}, "lowest_mixture_of_other_formulas": [{"formula": "SrCu2Zn3", "space_group": "Cmcm", "share_of_atoms": 0.643, "formation_energy_eV_per_atom": -0.209, "structure_is_from": "Alexandria"}, {"formula": "SrZn2", "space_group": "Imma", "share_of_atoms": 0.286, "formation_energy_eV_per_atom": -0.246, "structure_is_from": "the Materials Project"}, {"formula": "SrZn5", "space_group": "Pnma", "share_of_atoms": 0.071, "formation_energy_eV_per_atom": -0.26, "structure_is_from": "the Materials Project"}], "energy_above_that_mixture_meV_per_atom": 51}, "structure": {"cell": {"a": 4.316, "b": 10.458, "c": 12.372}, "sites": [["Sr", "2a", 0, 0, 0], ["Sr", "4i", 0, 0, 0.3177], ["Cu", "2d", 0.5, 0, 0.5], ["Cu", "4h", 0, 0.2441, 0.5], ["Zn", "8l", 0, 0.2874, 0.1037], ["Zn", "8l", 0, 0.3127, 0.3101]], "relaxed_in": "r²SCAN", "before_relaxation": {"source": "a calculated one from the Alexandria database", "space_group": "Immm", "cell": {"a": 4.435, "b": 9.97, "c": 12.727}, "sites": [["Sr", "2a", 0, 0, 0], ["Sr", "4i", 0, 0, 0.315], ["Cu", "2d", 0.5, 0, 0.5], ["Cu", "4h", 0, 0.226, 0.5], ["Zn", "8l", 0, 0.2872, 0.1109], ["Zn", "8l", 0, 0.3376, 0.3214]]}}, "notes_on_the_results": {"notes": ["DFT reaches this structure both by itself and after a learned potential has taken the relaxation's first steps. No distortion of lower symmetry was looked for, except any that an order of spins or orbitals brings, so the crystal may be unstable against one.", "No lower state came from starting with parallel spins."]}, "run_times": {"relaxation_and_ground_state": ["The learned potential PET-MAD, first guess at the structure, which DFT may not use (14 atoms): 11 s on 4 vCPUs (AMD EPYC).", "r²SCAN single point, 3 runs (14 atoms): from 26 s (45 k-points, spin-polarised) to 30 s (40 k-points, spin-polarised) on 4 vCPUs (Intel Xeon), summing to 82 s.", "r²SCAN single point, 3 runs (14 atoms): from 12 s to 19 s (both of those: 135 k-points, spin-polarised, light settings) on 16 vCPUs (Intel Xeon), summing to 48 s.", "r²SCAN relaxation, 3 runs (14 atoms): from 17 s (72 k-points, 6 steps) to 30 s (324 k-points, 5 steps) on 16 vCPUs (Intel Xeon), summing to 71 s.", "r²SCAN single point with band energies (14 atoms, 160 k-points, bands at 135 k-points): 25 s on 16 vCPUs (Intel Xeon).", "Together these used 45 vCPU-minutes."]}}